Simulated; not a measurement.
{"reaction": "TaCl4(OtBu) → TaCl3(OtBu) + Cl", "what": "Loss of Cl from (tert-butoxo)tetrachlorotantalum as a radical, in the gas", "ligands": {"OtBu": "tert-butoxo"}, "about": "Each species is calculated as one uncharged molecule in vacuum, in its lowest form found, whatever its form in a real solid, liquid or vapour. Molecules are chosen to fill series, and some have never been made.", "series": ["Loss of Cl from TaCl4Z as a radical, in the gas"], "method": {"program": "The DFT code, in Gaussian basis sets, with all electrons and scalar relativity (X2C).", "structures": "Shapes, conformers and spins were searched with the learned potential OrbMol-v2. The lowest few of each spin were then relaxed in PBE0-D3(BJ), which also gave the harmonic vibrations. That used x2c-TZVPPall on C and H, and the energies' basis on other atoms.", "energies": "Single points on those structures, each with a search for lower electronic states, in x2c-TZVPPall (quadruple zeta from K on) with added diffuse functions, and with no counterpoise correction. Open shells are unrestricted, and so is a singlet where that lowers it. Each species has the spin that is lowest in ωB97M-V, which is the main method. ωB97M(2) is a double hybrid. Its second-order term can fail badly for a partly filled d shell, above all in the first row.", "CCSD(T)": "On restricted Hartree–Fock orbitals, in x2c-TZVPPall, plus MP2's change on going to x2c-QZVPPall with added diffuse functions. Hf to Hg instead have cc-pwCVTZ-PP and cc-pwCVQZ-PP, with core potentials. The valence is correlated, with any shells just under it, and the rest is frozen. It isn't extrapolated to a complete basis.", "thermal_terms": "An ideal gas at 1 bar, of rigid rotors with PBE0-D3(BJ)'s unscaled harmonic vibrations. The entropy of modes under about 100 cm⁻¹ is damped by Grimme's formula. Only one conformer counts, so entropies and free energies of floppy molecules are rough. All the methods share these terms, and the spin–orbit shift.", "charges_and_bond_orders": "Intrinsic charges and spin populations come from the DFT code's own form of intrinsic atomic orbitals, and bond orders are Wiberg–Mayer indices in similar orbitals.", "spin_orbit_coupling": "Its shift is that of self-consistent two-component PBE0, in a triple-zeta basis with spin–orbit core potentials on heavy atoms. A light degenerate radical has its first-order lowering instead, and a free F, Cl or Br atom has its hydride's shift plus that lowering (an atom's from the DFT code's built-in PBE atom)."}, "check_against_measurements": "On 30 measured transition metals' bond enthalpies (nearly all to F, Cl or methyl, and none of them to Zr or Hf), ωB97M-V is off by a mean of 18 kJ/mol (4.8%), and passes the marks that were set beforehand. Its changes between like molecules are 23% off, and 47 of the 49 clear ones have the right sign. The other methods' mean errors are PBE0-D3(BJ) 3.7%, r²SCAN-D4 6.2%, ωB97M(2) 5.3%, CCSD(T) 3.8% on 25. CCSD(T)'s leaves out 1 case with a free Cu atom or opposed spins, withheld by a rule made after this check showed that such values can be far off.", "check_of_the_search": "Of 139 random reactions that were searched again, with 2.5 times the effort and other random starts, 0 of 263 species and 2 of 32 saddles came out over 4 kJ/mol lower. The largest fall in a barrier was 41 kJ/mol (13%). The reaction enthalpies moved by a mean of 0.1 kJ/mol (0.04%). That leaves out 1 whose repeat hadn't ended.", "products_less_reactants": {"enthalpy_at_298_K_kJ_per_mol": {"ωB97M-V": 373.3, "PBE0-D3(BJ)": 379.6, "r²SCAN-D4": 388.1, "ωB97M(2)": 382.1, "CCSD(T)": 377.6}, "agreement": "The 5 values agree on its sign. They span 15 kJ/mol, or 4% of ωB97M-V's.", "its_parts_kJ_per_mol": {"ωB97M-V electronic energy": 381.7, "spin–orbit shift": -5.8, "PBE0-D3(BJ) zero-point energy": -4.7, "heating to 298 K": 2.2}, "PBE0-D3(BJ)_entropy_at_298_K_J_per_mol_K": 147, "ωB97M-V_Gibbs_energy_at_1_bar_kJ_per_mol": {"298 K": 330, "500 K": 300, "700 K": 270}, "D3(BJ)_dispersion's_part_of_PBE0's_value_kJ_per_mol": 11.8}, "the_broken_bond_in_PBE0-D3(BJ)": {"ligand": "Cl", "distances_Å": {"Ta–Cl": 2.344}, "bond_order": 0.86, "relaxed_force_constant_N_per_m": 194, "ligand's_intrinsic_charge_e": -0.37, "ligand's_Bader_charge_e": -0.59, "electronic_energy_to_part_the_unrelaxed_fragments_kJ_per_mol": 465, "their_relaxation_afterwards_kJ_per_mol": {"the rest": -78, "the ligand": 0}}, "ceilings_on_the_rate": {"method": "A rough ceiling, as no path was searched: the equilibrium constant, times the rate at which the two products would rejoin if every collision of hard spheres 5 Å across did so, and at most kT/h. A barrier to rejoining, a change of spin or the need to line up makes the real rate lower, perhaps by powers of ten. It's the forward rate alone, in the high-pressure limit, so a small molecule at a reactor's pressure can be far slower, and a surface far faster. The rates aren't checked against measurements, and an error of 10 kJ/mol changes one 8-fold at 300 °C. The methods share their entropies, whose error can be tenfold too, and isn't in the spread.", "200 °C": {"log10_of_the_rate_per_s": {"ωB97M-V": -23.7, "PBE0-D3(BJ)": -24.4, "r²SCAN-D4": -25.3, "ωB97M(2)": -24.7, "CCSD(T)": -24.2}, "spread_across_methods_in_powers_of_ten": 1.6, "in_ωB97M-V": {"set_by": "the products' parting", "ΔH_kJ_per_mol": 373, "log10_of_the_prefactor_of_exp(−ΔH/RT)_per_s": 17.5}}, "300 °C": {"log10_of_the_rate_per_s": {"ωB97M-V": -16.5, "PBE0-D3(BJ)": -17.1, "r²SCAN-D4": -17.9, "ωB97M(2)": -17.4, "CCSD(T)": -16.9}, "spread_across_methods_in_powers_of_ten": 1.3, "in_ωB97M-V": {"set_by": "the products' parting", "ΔH_kJ_per_mol": 373, "log10_of_the_prefactor_of_exp(−ΔH/RT)_per_s": 17.4}}, "400 °C": {"log10_of_the_rate_per_s": {"ωB97M-V": -11.5, "PBE0-D3(BJ)": -12.0, "r²SCAN-D4": -12.7, "ωB97M(2)": -12.2, "CCSD(T)": -11.9}, "spread_across_methods_in_powers_of_ten": 1.1, "in_ωB97M-V": {"set_by": "the products' parting", "ΔH_kJ_per_mol": 373, "log10_of_the_prefactor_of_exp(−ΔH/RT)_per_s": 17.4}}}, "species": [{"species": "TaCl4(OtBu)", "name": "(tert-butoxo)tetrachlorotantalum", "formula": "C4H9Cl4OTa", "spin": "singlet", "starts_relaxed": {"by the learned potential": 32, "by DFT, until clearly higher": 3}, "in_PBE0-D3(BJ)": {"bonds_to_the_centre": [{"ligand": "Cl", "count": 2, "distances_Å": {"Ta–Cl": 2.299}, "bond_order": 0.96, "relaxed_force_constant_N_per_m": 220, "ligand's_intrinsic_charge_e": -0.31}, {"ligand": "Cl", "count": 1, "distances_Å": {"Ta–Cl": 2.331}, "bond_order": 0.89, "relaxed_force_constant_N_per_m": 210, "ligand's_intrinsic_charge_e": -0.35}, {"ligand": "Cl", "count": 1, "distances_Å": {"Ta–Cl": 2.344}, "bond_order": 0.86, "relaxed_force_constant_N_per_m": 194, "ligand's_intrinsic_charge_e": -0.37}, {"ligand": "OtBu", "count": 1, "distances_Å": {"Ta–O": 1.794}, "bond_order": 1.28, "relaxed_force_constant_N_per_m": 541, "ligand's_intrinsic_charge_e": -0.1}], "angles_degrees": {"Cl–Ta–Cl": [88, 89, 133, 170], "Cl–Ta–O": [94, 96, 114]}, "centre's_charge_e": {"intrinsic": 1.44, "Bader": 2.72}, "dipole_moment_D": 4.89, "highest_filled_level_eV": -8.38, "orbital_gap_eV": 5.32, "zero_point_energy_kJ_per_mol": 344.1, "entropy_at_298_K_J_per_mol_K": 521, "strongest_harmonic_infrared_bands_[cm⁻¹,km/mol]": [[355, 170], [390, 147], [1068, 624], [1191, 125], [1399, 53]], "atoms_Å": "Ta 0.000 0.000 0.000; Cl 0.166 0.219 -2.283; Cl -2.303 -0.256 -0.255; Cl -0.415 1.508 1.686; Cl 2.257 0.620 0.128; C 1.904 -3.297 -0.062; C 0.937 -2.887 1.030; C 1.649 -2.558 2.327; C -0.171 -3.901 1.225; O 0.300 -1.669 0.586; H 1.374 -3.479 -0.997; H 2.651 -2.519 -0.225; H 2.417 -4.215 0.229; H 2.152 -3.450 2.704; H 2.394 -1.778 2.169; H 0.937 -2.219 3.081; H 0.256 -4.847 1.562; H -0.704 -4.074 0.290; H -0.883 -3.555 1.975"}}, {"species": "TaCl3(OtBu)", "name": "(tert-butoxo)trichlorotantalum", "formula": "C4H9Cl3OTa", "spin": "doublet", "⟨S²⟩_in_ωB97M-V": 0.752, "starts_relaxed": {"by the learned potential": 24, "by DFT, until clearly higher": 1}, "in_PBE0-D3(BJ)": {"bonds_to_the_centre": [{"ligand": "Cl", "count": 3, "distances_Å": {"Ta–Cl": 2.291}, "bond_order": 0.98, "relaxed_force_constant_N_per_m": 248, "ligand's_intrinsic_charge_e": -0.34}, {"ligand": "OtBu", "count": 1, "distances_Å": {"Ta–O": 1.832}, "bond_order": 1.18, "relaxed_force_constant_N_per_m": 479, "ligand's_intrinsic_charge_e": -0.19}], "angles_degrees": {"Cl–Ta–Cl": [99, 129], "Cl–Ta–O": [101, 132]}, "centre's_charge_e": {"intrinsic": 1.24, "Bader": 2.3}, "centre's_intrinsic_spin_population": 0.93, "dipole_moment_D": 4.38, "highest_filled_level_eV": -5.36, "orbital_gap_eV": 3.16, "zero_point_energy_kJ_per_mol": 339.4, "entropy_at_298_K_J_per_mol_K": 502, "strongest_harmonic_infrared_bands_[cm⁻¹,km/mol]": [[374, 55], [384, 161], [1043, 366], [1052, 87], [1203, 176]], "atoms_Å": "Ta 0.000 0.000 0.000; Cl -2.228 -0.344 0.406; Cl -0.065 2.224 -0.572; Cl 1.738 0.050 1.491; C 2.246 -2.579 -2.023; C 0.797 -2.156 -2.187; C 0.628 -1.180 -3.337; C -0.122 -3.354 -2.334; O 0.416 -1.494 -0.975; H 2.356 -3.234 -1.159; H 2.583 -3.115 -2.911; H 2.886 -1.707 -1.881; H 1.257 -0.300 -3.193; H -0.412 -0.857 -3.417; H 0.911 -1.653 -4.278; H -1.162 -3.033 -2.396; H 0.125 -3.907 -3.241; H -0.016 -4.023 -1.479"}}, {"species": "Cl", "name": "chlorine atom", "formula": "Cl", "smiles": "[Cl]", "spin": "doublet", "⟨S²⟩_in_ωB97M-V": 0.752}], "run_times": ["search over shapes, conformers and spins, with the learned potential OrbMol-v2, 2 runs (18 to 19 atoms): 63 to 183 s each on 4 vCPUs (AMD EPYC, Intel Xeon).", "PBE0-D3(BJ) relaxations and vibrations, in the DFT code (19 atoms): 505 s on 16 vCPUs (AMD EPYC).", "single points in four functionals, with PBE0's charges and bond orders, in the DFT code (19 atoms): 145 s on 16 vCPUs (AMD EPYC).", "PBE0-D3(BJ) relaxations and vibrations, in the DFT code (18 atoms): 1,912 s on 8 vCPUs (AMD EPYC).", "single points in four functionals, with PBE0's charges and bond orders, in the DFT code (18 atoms): 487 s on 8 vCPUs (AMD EPYC).", "PBE0-D3(BJ) relaxations and vibrations, in the DFT code (1 atoms): 5 s on 4 vCPUs (Intel Xeon).", "single points in four functionals, with PBE0's charges and bond orders, in the DFT code (1 atoms): 7 s on 4 vCPUs (Intel Xeon).", "PBE0 single points without and with spin–orbit coupling, in the DFT code, 2 runs (18 to 19 atoms): 46 to 129 s each on 8 vCPUs (AMD EPYC).", "CCSD(T) in a triple-zeta basis, and MP2 in a quadruple-zeta one, in the DFT code, 2 runs (18 to 19 atoms): 33 to 66 s each on one H200.", "PBE0 single points without and with spin–orbit coupling, in the DFT code (2 atoms): 3 s on 4 vCPUs (AMD EPYC).", "CCSD(T) in a triple-zeta basis, and MP2 in a quadruple-zeta one, in the DFT code (1 atoms): 4 s on 4 vCPUs (AMD EPYC).", "PBE0-D3(BJ) single points of the two unrelaxed fragments, in the DFT code (18 atoms): 53 s on 8 vCPUs (AMD EPYC)."]}